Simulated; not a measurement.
{"formula": "CoAlOsO6", "space_group": "P-31c", "property": "band gap", "method": {"name": "HSE06, without phonons or spin–orbit coupling", "program": "dft", "known_error": "In our tests on 44 magnetic insulators of 3d metals, HSE06 missed the measured gap, mostly an edge of absorption, by 0.7 eV on average, and was usually too wide."}, "notes": ["The least direct gap is taken within one spin.", "HSE06's band edges were sought on its k-mesh, at points where the ground state's bands lie at or near their edges, and where its own levels pointed to a narrower gap. So a place that symmetry doesn't fix is usually taken from those bands, and is only rough.", "HSE06 with spin–orbit coupling isn't set up here for magnets.", "Spin–orbit coupling, which is left out, may change this gap.", "An atomic sphere holds only a third to three quarters of a 4d or 5d ion's spin.", "Coordinates of k are in the reciprocal axes of the conventional cell.", "The remaining notes are on the crystal's structure and ground state.", "The magnetic orders were compared without spin–orbit coupling, which is strong on Os, and can change which is lowest.", "r²SCAN+U can choose the wrong magnetic order, or give one to a crystal that really has none."], "caution": "Some of these results are doubtful; see the notes after them.", "structure": {"cell": {"a": 4.907, "c": 8.72}, "sites": [["Co", "2b", 0, 0, 0], ["Al", "2c", "1/3", "2/3", 0.25], ["Os", "2d", "2/3", "1/3", 0.25], ["O", "12i", -0.0001, 0.3535, 0.1334]], "relaxed_in": "r²SCAN+U (U = 2.3 eV on Co)", "starting_structure": "a calculated one from the Alexandria database"}, "values": {"band_gap_eV": 0.18, "gap_type": "indirect", "valence_top_at": "near k = (0.33, 0.33, 0.06)", "conduction_bottom_at": "near k = (0.43, −0.22, 0.4)", "least_direct_gap_eV": 0.35, "least_direct_gap_at": "near k = (0.65, −0.32, 0.16)", "band_gap_with_spin_orbit_eV": null, "sizes_of_the_largest_moments_within_atomic_spheres_μB": {"Co": 2.68, "Os": 0.62}}, "ground_state": {"method": "r²SCAN+U", "program": "dft", "energy_above_hull_meV_per_atom": 97, "band_gap_eV": 0.0, "band_gap_with_spin_orbit_eV": 0.0, "magnetic_order": "ferrimagnetic"}, "notes_on_the_results": {"notes": ["Both edges belong to the minority spin.", "HSE06 can hold up moments and open a false gap in a compound of a 4d or 5d metal that is really a metal, as many ruthenates and molybdates are.", "The remaining notes are on the crystal's structure and ground state.", "The crystal comes out as a metal with its U, which suits insulators: a U favours moments, and an order of charges or orbitals that would open a gap can be missed.", "Spin–orbit coupling takes the ground state's density of states at the Fermi level from 0.06 to 0.15 per eV per atom."]}, "run_times": {"this_property": ["HSE06 single point with band energies, 5 runs (18 atoms, 75 k-points, spin-polarised): from 50 s (bands at 11 k-points) to 2.7 min (bands at 12 k-points) on 16 vCPUs, summing to 6.8 min.", "PBEsol+U single point, 4 runs (18 atoms, 18 k-points, spin-polarised): 10 to 20 s each on 4 vCPUs (Intel Xeon), summing to 58 s.", "PBEsol+U search for the lowest filling of the orbitals (18 atoms, 18 k-points, spin-polarised, light settings): 89 s on 4 vCPUs (Intel Xeon).", "Together these used 2.0 vCPU-hours."]}}